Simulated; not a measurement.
{"material": "amorphous As₁₆Se₄₈S₂₆Te₁₀", "family": "infrared chalcogenide glasses", "design": {"base": "Se", "second": "As", "second_percent": 16, "third": "Te", "third_percent": 10, "fourth": "S", "fourth_percent": 26}, "nominal_atomic_percent": {"As": 16.0, "S": 26.0, "Se": 48.0, "Te": 10.0}, "method": "One cell of this glass, which learned potentials quenched from the melt and DFT then relaxed. One cell's values scatter about the glass's. The melts were cooled under a load, which was chosen to bring six trial glasses near their measured densities. So fast a quench leaves more disorder than a real glass has, and the composition may really crystallise or unmix. VASP then calculated the cells in r²SCAN+rVV10 at one k-point, without spin. A cell counts as relaxed if no force is over 0.15 eV/Å. A learned potential proposes how the ions follow a strain or a field, and directions in which it slides are pinned. That can leave one cell's modulus a fifth too high. The moduli are Voigt's averages, an upper bound. Neighbours are counted within 0.4 Å of the sum of their covalent radii but not across four-membered rings, and their means are over the atoms. The mean bond length averages each kind of bond's median. The formation energy is from the elements' crystals and molecules, whose runs had their own cutoff and k-meshes, with no correction. The electrons' responses are plain r²SCAN's. The spectrum is of independent electrons on a finer mesh, with the empty bands raised by HSE06's shift. Tauc's line is fitted where α is 100,000 to 400,000 per cm. The index is at 1550 nm, from that spectrum alone. The index leaves out the defects' absorption, below the Tauc gap or under 0.25 eV in r²SCAN. A nearly gapless cell's index can be a fifth from the others'.", "check_against_measurements": {"summary": "Against measurements on chalcogenide films and glasses, this method's mean error, and its root-mean-square error in a change, were: density 3% low and 4% (32 cases, and 1 with no value); Young's modulus 14% low and 20% (32 cases); index 7% high and 11% (18 cases); dielectric constant κ 4% high and 24% (8 cases, and 2 with no value); Tauc gap 22% low and 29% (27 cases). Over amorphous materials of all sorts, they were 1% high and 2% for 50 bond lengths, and 1% high and 13% for 53 coordination numbers. Between like materials the Tauc gap did no better than predicting no change. There were too few cases to judge dielectric constant κ. No formation energy or thermal conductivity was compared.", "properties": {"density": {"bar": "met", "least_change_taken_as_resolved": "10%"}, "Young's modulus": {"bar": "missed, with an error in a change of 20%, against a bar of 13% and 44% for predicting no change", "least_change_taken_as_resolved": "22%"}, "refractive index": {"bar": "missed, with an error in a change of 11%, against a bar of 3.5% and 22% for predicting no change", "least_change_taken_as_resolved": "13%"}, "mean bond length": {"bar": "missed, with an error in a change of 2.7% among films, against a bar of 2% and 22% for predicting no change", "least_change_taken_as_resolved": "4%"}, "mean coordination number": {"bar": "missed, with an error in a change of 13% (15% among films), against a bar of 10% and 69% for predicting no change", "least_change_taken_as_resolved": "17%"}}, "failed": {"Tauc gap, between like materials": "an error in a change of 29%, against a bar of 9% and 24% for predicting no change"}}, "atoms_in_the_cell": {"As": 16, "S": 26, "Se": 48, "Te": 10}, "density_g_per_cm3": 3.935, "youngs_modulus_gpa": 9.645, "mean_coordination": 2.16, "mean_bond_length_angstrom": 2.356, "formation_energy_ev_per_atom": 0.047, "bulk_modulus_gpa": 10.766, "shear_modulus_gpa": 3.571, "failures": [], "structure_from_the_learned_potential": {"cubic_cell_side_angstrom": 14.367, "positions_angstrom": {"As": [[11.712, 13.454, 6.914], [10.02, 7.592, 5.0], [9.309, 10.238, 2.535], [8.053, 7.549, 8.18], [6.712, 5.621, 10.591], [7.931, 13.6, 10.91], [0.434, 2.18, 11.22], [12.3, 6.461, 10.773], [0.685, 11.505, 2.859], [8.738, 0.906, 2.63], [2.642, 13.288, 6.829], [10.442, 8.399, 13.33], [1.992, 2.352, 7.92], [2.339, 10.722, 9.085], [8.915, 12.22, 7.902], [2.853, 10.476, 4.723]], "S": [[14.093, 2.222, 0.058], [6.038, 8.65, 0.817], [3.432, 12.018, 1.33], [0.661, 5.055, 2.826], [6.552, 2.315, 13.922], [5.49, 0.087, 2.561], [14.059, 7.872, 10.844], [9.212, 4.134, 11.956], [0.167, 9.473, 2.227], [5.851, 3.541, 10.241], [11.162, 2.502, 6.226], [0.069, 1.53, 6.985], [10.061, 14.126, 8.378], [9.4, 9.794, 4.759], [12.513, 2.783, 2.995], [12.27, 7.591, 4.677], [3.844, 12.491, 5.067], [6.981, 4.271, 3.819], [5.351, 3.955, 13.503], [8.651, 7.046, 13.538], [4.427, 3.526, 11.732], [13.234, 0.523, 11.338], [8.283, 5.424, 8.941], [13.213, 1.042, 3.739], [6.043, 9.154, 2.876], [13.94, 12.914, 1.446]], "Se": [[9.219, 10.461, 13.464], [0.729, 1.364, 4.827], [0.862, 10.585, 6.102], [5.869, 11.396, 13.116], [2.333, 4.256, 1.626], [4.724, 6.926, 0.728], [1.426, 7.687, 13.553], [6.961, 7.317, 6.02], [3.7, 14.243, 1.361], [8.084, 4.46, 5.648], [5.702, 13.324, 11.722], [3.588, 3.256, 3.331], [7.241, 13.981, 1.221], [10.644, 14.001, 1.854], [13.547, 11.633, 4.77], [10.444, 5.774, 1.916], [1.424, 1.441, 13.305], [0.469, 5.538, 13.4], [10.667, 3.346, 4.332], [10.351, 7.755, 7.389], [3.593, 11.336, 13.596], [12.904, 10.208, 13.663], [10.634, 12.17, 3.331], [10.483, 8.078, 10.953], [3.948, 12.504, 8.706], [7.005, 11.129, 2.566], [11.706, 4.271, 7.566], [0.937, 11.668, 10.83], [9.182, 13.807, 12.91], [3.303, 9.524, 10.955], [0.703, 5.109, 6.257], [8.477, 6.96, 1.371], [8.58, 14.099, 4.756], [2.031, 0.965, 9.919], [3.677, 1.131, 6.724], [8.527, 11.361, 10.117], [6.749, 0.961, 5.631], [5.029, 6.808, 9.301], [11.092, 11.865, 13.112], [1.518, 6.158, 8.145], [11.033, 11.155, 7.315], [5.446, 8.916, 10.292], [7.453, 2.581, 7.089], [0.04, 11.973, 13.88], [12.505, 5.739, 13.116], [11.926, 2.911, 9.434], [13.654, 13.302, 8.327], [3.75, 9.081, 6.54]], "Te": [[1.712, 6.6, 4.348], [9.601, 2.345, 10.359], [2.48, 8.217, 1.472], [14.31, 8.252, 8.495], [12.032, 1.241, 13.288], [12.161, 7.743, 2.252], [13.031, 11.198, 9.69], [8.784, 3.259, 14.156], [6.193, 9.759, 6.14], [4.714, 5.251, 4.418]]}}, "structure_relaxed_by_dft": {"cubic_cell_side_angstrom": 14.416, "positions_angstrom": {"As": [[11.783, 13.533, 6.958], [9.88, 7.547, 5.171], [9.295, 10.125, 2.545], [7.959, 7.628, 8.36], [6.521, 5.699, 10.671], [7.976, 13.683, 10.584], [0.543, 2.356, 11.435], [12.285, 6.513, 10.846], [0.661, 11.316, 2.711], [9.06, 0.806, 2.478], [2.612, 13.473, 6.936], [10.305, 8.314, 13.553], [1.98, 2.48, 8.029], [2.234, 10.921, 9.165], [8.893, 12.246, 7.563], [2.965, 10.6, 4.918]], "S": [[0.255, 2.134, 0.432], [6.041, 8.511, 0.916], [3.501, 12.296, 1.182], [0.776, 5.001, 2.474], [6.66, 2.224, 14.061], [5.812, 14.324, 2.468], [14.057, 7.9, 10.712], [9.248, 4.089, 12.044], [14.131, 9.634, 1.464], [5.826, 3.545, 10.426], [11.225, 2.546, 6.372], [0.061, 1.655, 7.076], [9.905, 14.179, 8.181], [9.381, 9.752, 4.79], [12.6, 2.815, 3.132], [12.124, 7.359, 4.834], [3.818, 12.699, 5.155], [7.032, 4.502, 4.024], [5.526, 3.916, 13.724], [8.594, 6.837, 13.663], [4.497, 3.509, 12.0], [13.269, 0.814, 11.721], [8.182, 5.496, 9.093], [13.233, 1.048, 3.877], [6.026, 9.188, 2.913], [14.264, 13.125, 1.643]], "Se": [[9.028, 10.356, 13.6], [0.715, 1.372, 4.928], [0.872, 10.715, 6.151], [5.931, 11.513, 13.036], [2.683, 4.226, 1.63], [4.646, 6.817, 1.143], [1.617, 7.669, 13.292], [6.865, 7.424, 6.194], [4.017, 0.046, 1.264], [8.185, 4.535, 5.848], [6.039, 13.648, 11.933], [3.664, 3.198, 3.503], [7.569, 13.856, 1.161], [10.888, 13.798, 1.735], [13.647, 11.565, 4.612], [10.34, 5.372, 1.885], [1.697, 1.432, 13.391], [0.594, 5.557, 13.173], [10.736, 3.401, 4.48], [10.232, 7.891, 7.546], [3.644, 11.604, 13.501], [12.897, 10.66, 14.305], [10.698, 12.02, 3.277], [10.451, 8.102, 11.15], [3.869, 12.673, 8.849], [7.029, 11.11, 2.553], [11.794, 4.269, 7.753], [0.824, 11.745, 10.994], [9.899, 13.64, 12.207], [3.235, 9.634, 10.94], [0.521, 5.062, 6.014], [8.334, 6.635, 1.421], [8.701, 14.159, 4.633], [1.972, 1.058, 10.012], [3.69, 1.238, 6.865], [7.972, 11.478, 9.682], [6.894, 1.104, 5.4], [4.796, 6.733, 9.343], [10.621, 11.472, 12.109], [1.468, 6.187, 7.801], [11.125, 11.218, 7.308], [5.301, 8.913, 10.133], [7.52, 2.54, 7.068], [0.031, 12.403, 13.99], [12.694, 5.863, 13.195], [11.99, 2.848, 9.587], [13.602, 13.482, 8.529], [3.771, 9.351, 6.849]], "Te": [[1.359, 6.662, 4.084], [9.596, 2.366, 10.386], [2.452, 8.172, 1.228], [14.338, 8.218, 8.353], [12.43, 1.622, 13.796], [11.996, 7.237, 2.422], [13.014, 11.271, 9.741], [8.947, 3.034, 14.181], [6.209, 9.871, 6.218], [4.739, 5.112, 4.734]]}}, "run_times": ["melt and quench on a learned NEP in LAMMPS, and an anneal on PET-MAD-S 1.6, 6 runs (100 atoms): 809 to 898 s each on 4 vCPUs (Intel Xeon).", "r²SCAN+rVV10 relaxation in VASP, 6 runs (100 atoms): 944 to 4,219 s each on 16 vCPUs (AMD EPYC, Intel Xeon).", "r²SCAN response to a field in VASP, with no result, 2 runs: 173 to 25,544 s each on 16 vCPUs (AMD EPYC).", "r²SCAN+rVV10 elastic constants in VASP, 5 runs (100 atoms): 1,009 to 2,564 s each on 16 vCPUs (AMD EPYC, Intel Xeon).", "HSE06 levels in VASP, 4 runs (100 atoms): 166 to 219 s each on 16 vCPUs (AMD EPYC, Intel Xeon).", "r²SCAN optical spectrum in VASP, 4 runs (100 atoms): 624 to 1,053 s each on 16 vCPUs (AMD EPYC).", "r²SCAN response to a field in VASP, 2 runs (100 atoms): 2,176 to 2,704 s each on 16 vCPUs (AMD EPYC, Intel Xeon).", "r²SCAN+rVV10 force constants in VASP, 2 runs (100 atoms): 756 to 809 s each on 16 vCPUs (AMD EPYC)."]}